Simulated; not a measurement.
{"formula": "BaCu2Al3", "space_group": "P6/mmm", "property": "electric field gradients and quadrupole couplings", "method": {"name": "r²SCAN", "program": "dft", "known_error": "In our tests on 74 crystals, 83 quadrupole couplings of various elements lay typically 10% from the measured ones, and within 25% four times in five, though small ones can be far off."}, "notes": ["The gradients are for atoms at rest. Vzz is the tensor's principal value of largest size. A coupling is the size of eQVzz/h, for the isotope's tabulated quadrupole moment Q (Stone, IAEA, INDC(NDS)-0833, 2021)."], "caution": "Some of these results are doubtful; see the notes after them.", "values": {"sites": {"Ba": {"Vzz_1e21_V_per_m2": 7.7, "asymmetry": 0.0, "isotope": "137Ba", "quadrupole_coupling_size_MHz": 44.0, "highest_NQR_line_MHz": 22.0}, "Cu": {"Vzz_1e21_V_per_m2": -1.34, "asymmetry": 0.0, "Vzz_axis": "along c", "isotope": "63Cu", "quadrupole_coupling_size_MHz": 7.11, "highest_NQR_line_MHz": 3.55}, "Al": {"Vzz_1e21_V_per_m2": -0.92, "asymmetry": 0.48, "isotope": "27Al", "quadrupole_coupling_size_MHz": 3.26, "highest_NQR_line_MHz": 0.937}}}, "structure": {"cell": {"a": 5.662, "c": 4.144}, "sites": [["Ba", "1a", 0, 0, 0], ["Cu", "2c", "1/3", "2/3", 0], ["Al", "3g", 0.5, 0, 0.5]], "relaxed_in": "r²SCAN", "starting_structure": "a calculated one from the Alexandria database"}, "ground_state": {"method": "r²SCAN", "program": "dft", "energy_above_hull_meV_per_atom": 96, "magnetic_order": "none"}, "notes_on_the_results": {"notes": ["At Cu, a coarser mesh of k-points changes the gradient by 5%.", "By Löwdin's projections, Cu's d orbitals hold 9.72 electrons, and dxy + dx²−y² − (dxz + dyz)/2 − dz² is +0.06, with z along the axis of Vzz. These counts move charge from anions to cations, so they compare only between sites with like neighbours, and to about 0.03 electron. A positive imbalance makes Vzz more positive, but uneven p orbitals, which aren't counted, often outweigh it.", "At Ba and Al, a coarser mesh of k-points may change the gradient by up to a quarter, or by 0.04 × 10²¹ V/m² where it is small.", "The remaining notes are on the crystal's structure and ground state.", "The crystal lies 96 meV per atom above another structure of this formula, one from OQMD in space group Cmcm."]}, "run_times": {"this_property": ["r²SCAN single point with electric field gradients (6 atoms, 4,500 k-points): 11 s on 16 vCPUs (Intel Xeon).", "r²SCAN single point with electric field gradients (6 atoms, 1,815 k-points): 22 s on 4 vCPUs (Intel Xeon).", "r²SCAN single point (6 atoms, 972 k-points): 25 s on 4 vCPUs (Intel Xeon).", "Together these used 6.1 vCPU-minutes."]}}